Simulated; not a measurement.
{"series": "Crystals in P6_3/mmc with 2 Sn and 6 X in the primitive cell: Hall coefficients", "what_changes": "the element X, and at times its site or the structure's type", "about": "These values are gathered from the members' own records, and the series may have further members that aren't given here. A pair of members is compared in the methods that have both. The methods disagree on it if two put it in opposite orders, each by more than any stated margin, and it's otherwise too close to tell if one is within that margin. Signs are counted likewise. A percentage is null where the mean size is within the margin. Agreement between methods doesn't show that they're right.", "quantities": [{"quantity": "the mean weak-field Hall coefficient at 295 K, for equal mean free paths, in 1e-10 m³/C", "methods_and_checks": ["Plane-wave PAW DFT, on perfect crystals at zero pressure, some of which may really be disordered, or stable only at another pressure or temperature. The main method is r²SCAN. Every method takes the main one's 0 K lattice. The transport is semiclassical, and the scattering isn't calculated: all states are assumed to have equal paths. The mean is a third of the Hall tensor's trace, and is negative for electrons. Our Hall coefficients missed their lab check, which was fixed beforehand for equal paths. In 15 nonmagnetic compounds at room temperature, two of them silicides and none an aluminide, the main method's differed from the measured ones by a median 59%, with one sign wrong, and 5 of 14 elements' signs were wrong too. For equal times the compounds' differed by 57%, with no sign wrong. With the phonons' own scattering they differed by 39%, with no sign wrong, in the 14 that gave a value. Most of the measurements are of films or were read off figures, and three doubtful ones were left out. Other studies of three of our worst misses, which we looked for only afterwards, differ from those used by up to tenfold and lie nearer to ours, so these figures may overstate our errors up to twofold."], "members": [{"member": "Mg3Sn (P6_3/mmc)", "note": "For a field along at least one axis, the Hall coefficient's sign depends on the scattering. In r²SCAN its bands' parts of the mean Hall coefficient for equal paths nearly cancel, so unequal scattering could change even its sign.", "r²SCAN": -1.54, "PBEsol": -2.65, "LAK": -1.51, "HSE06": -1.94, "r²SCAN with spin–orbit coupling": -1.6}, {"member": "Ni3Sn (P6_3/mmc)", "note": "In HSE06 the program warned of a possible lower state, with a gap or unpaired spins, though true metals can get that warning too. None was searched for. The mean Hall coefficient's sign depends on the scattering: r²SCAN's for equal paths is the opposite of that for the phonons' own scattering in r²SCAN, and so may be wrong. In r²SCAN its ρλ differs 2.6-fold between directions, so a polycrystal's Hall coefficient can lie far from this mean.", "r²SCAN": -1.58, "PBEsol": -1.63, "LAK": -1.54, "HSE06": -1.69, "r²SCAN with spin–orbit coupling": -1.65}, {"member": "Cu3Sn (P6_3/mmc)", "note": "In HSE06 the program warned of a possible lower state, with a gap or unpaired spins, though true metals can get that warning too. None was searched for.", "r²SCAN": 1.6, "PBEsol": 1.56, "LAK": 1.66, "HSE06": 1.64, "r²SCAN with spin–orbit coupling": 1.62}], "agreement": {"margin": 0.05, "all methods": {"on_each_member's_sign": {"agree": 3, "disagree": 0}, "on_each_pair's_order": {"agree": 2, "disagree": 0, "too_close_to_tell": 1}}, "PBEsol against r²SCAN": {"on_each_member's_sign": {"agree": 3, "disagree": 0}, "on_each_pair's_order": {"agree": 2, "disagree": 0, "too_close_to_tell": 1}, "mean_difference": -0.4, "mean_absolute_difference_as_percent_of_the_mean_size": 25.4, "mean_absolute_difference_in_changes_between_members_as_percent_of_their_mean_size": 33.6}, "LAK against r²SCAN": {"on_each_member's_sign": {"agree": 3, "disagree": 0}, "on_each_pair's_order": {"agree": 2, "disagree": 0, "too_close_to_tell": 1}, "mean_difference": 0.0433, "mean_absolute_difference_as_percent_of_the_mean_size": 2.8, "mean_absolute_difference_in_changes_between_members_as_percent_of_their_mean_size": 0.9}, "HSE06 against r²SCAN": {"on_each_member's_sign": {"agree": 3, "disagree": 0}, "on_each_pair's_order": {"agree": 2, "disagree": 0, "too_close_to_tell": 1}, "mean_difference": -0.157, "mean_absolute_difference_as_percent_of_the_mean_size": 11.7, "mean_absolute_difference_in_changes_between_members_as_percent_of_their_mean_size": 13.8}, "r²SCAN with spin–orbit coupling against r²SCAN": {"on_each_member's_sign": {"agree": 3, "disagree": 0}, "on_each_pair's_order": {"agree": 2, "disagree": 0, "too_close_to_tell": 1}, "mean_difference": -0.0367, "mean_absolute_difference_as_percent_of_the_mean_size": 3.2, "mean_absolute_difference_in_changes_between_members_as_percent_of_their_mean_size": 2.8}}}, {"quantity": "the mean weak-field Hall coefficient at 295 K, for equal relaxation times, in 1e-10 m³/C", "methods_and_checks": ["Plane-wave PAW DFT, on perfect crystals at zero pressure, some of which may really be disordered, or stable only at another pressure or temperature. The main method is r²SCAN. Every method takes the main one's 0 K lattice. The transport is semiclassical, and the scattering isn't calculated: all states are assumed to have equal times. The mean is a third of the Hall tensor's trace, and is negative for electrons. Our Hall coefficients missed their lab check, which was fixed beforehand for equal paths. In 15 nonmagnetic compounds at room temperature, two of them silicides and none an aluminide, the main method's differed from the measured ones by a median 59%, with one sign wrong, and 5 of 14 elements' signs were wrong too. For equal times the compounds' differed by 57%, with no sign wrong. With the phonons' own scattering they differed by 39%, with no sign wrong, in the 14 that gave a value. Most of the measurements are of films or were read off figures, and three doubtful ones were left out. Other studies of three of our worst misses, which we looked for only afterwards, differ from those used by up to tenfold and lie nearer to ours, so these figures may overstate our errors up to twofold."], "members": [{"member": "Mg3Sn (P6_3/mmc)", "note": "For a field along at least one axis, the Hall coefficient's sign depends on the scattering. In r²SCAN its bands' parts of the mean Hall coefficient for equal paths nearly cancel, so unequal scattering could change even its sign.", "r²SCAN": -0.192, "PBEsol": -0.941, "LAK": -0.254, "HSE06": -0.496, "r²SCAN with spin–orbit coupling": -0.283}, {"member": "Ni3Sn (P6_3/mmc)", "note": "In HSE06 the program warned of a possible lower state, with a gap or unpaired spins, though true metals can get that warning too. None was searched for. The mean Hall coefficient's sign depends on the scattering: r²SCAN's for equal paths is the opposite of that for the phonons' own scattering in r²SCAN, and so may be wrong. In r²SCAN its ρλ differs 2.6-fold between directions, so a polycrystal's Hall coefficient can lie far from this mean.", "r²SCAN": -0.435, "PBEsol": -0.547, "LAK": -0.306, "HSE06": -0.744, "r²SCAN with spin–orbit coupling": -0.485}, {"member": "Cu3Sn (P6_3/mmc)", "note": "In HSE06 the program warned of a possible lower state, with a gap or unpaired spins, though true metals can get that warning too. None was searched for.", "r²SCAN": 1.02, "PBEsol": 1.0, "LAK": 1.04, "HSE06": 1.06, "r²SCAN with spin–orbit coupling": 0.996}], "agreement": {"margin": 0.05, "all methods": {"on_each_member's_sign": {"agree": 3, "disagree": 0}, "on_each_pair's_order": {"agree": 2, "disagree": 1}}, "PBEsol against r²SCAN": {"on_each_member's_sign": {"agree": 3, "disagree": 0}, "on_each_pair's_order": {"agree": 2, "disagree": 1}, "mean_difference": -0.294, "mean_absolute_difference_as_percent_of_the_mean_size": 53.5, "mean_absolute_difference_in_changes_between_members_as_percent_of_their_mean_size": 50.1}, "LAK against r²SCAN": {"on_each_member's_sign": {"agree": 3, "disagree": 0}, "on_each_pair's_order": {"agree": 3, "disagree": 0}, "mean_difference": 0.029, "mean_absolute_difference_as_percent_of_the_mean_size": 12.8, "mean_absolute_difference_in_changes_between_members_as_percent_of_their_mean_size": 13.1}, "HSE06 against r²SCAN": {"on_each_member's_sign": {"agree": 3, "disagree": 0}, "on_each_pair's_order": {"agree": 3, "disagree": 0}, "mean_difference": -0.191, "mean_absolute_difference_as_percent_of_the_mean_size": 39.6, "mean_absolute_difference_in_changes_between_members_as_percent_of_their_mean_size": 24.0}, "r²SCAN with spin–orbit coupling against r²SCAN": {"on_each_member's_sign": {"agree": 3, "disagree": 0}, "on_each_pair's_order": {"agree": 3, "disagree": 0}, "mean_difference": -0.055, "mean_absolute_difference_as_percent_of_the_mean_size": 10.0, "mean_absolute_difference_in_changes_between_members_as_percent_of_their_mean_size": 4.6}}}, {"quantity": "the transverse magnetoresistance at 295 K, in 10 T and for a path of 10 nm, in %", "methods_and_checks": ["Plane-wave PAW DFT, on perfect crystals at zero pressure, some of which may really be disordered, or stable only at another pressure or temperature. The main method is r²SCAN. Every method takes the main one's 0 K lattice. The transport is semiclassical, and the scattering isn't calculated: all states are assumed to have equal paths. It's a mean over three axes at right angles, and has no lab check."], "members": [{"member": "Mg3Sn (P6_3/mmc)", "r²SCAN": 2.8, "PBEsol": 3.3, "LAK": 2.7, "HSE06": 2.9, "r²SCAN with spin–orbit coupling": 2.9}, {"member": "Ni3Sn (P6_3/mmc)", "note": "In HSE06 the program warned of a possible lower state, with a gap or unpaired spins, though true metals can get that warning too. None was searched for.", "r²SCAN": 1.2, "PBEsol": 1.2, "LAK": 1.2, "HSE06": 1.3, "r²SCAN with spin–orbit coupling": 1.3}, {"member": "Cu3Sn (P6_3/mmc)", "note": "In HSE06 the program warned of a possible lower state, with a gap or unpaired spins, though true metals can get that warning too. None was searched for.", "r²SCAN": 3.0, "PBEsol": 3.0, "LAK": 3.0, "HSE06": 2.9, "r²SCAN with spin–orbit coupling": 2.8}], "agreement": {"margin": 0.01, "all methods": {"on_each_member's_sign": {"agree": 3, "disagree": 0}, "on_each_pair's_order": {"agree": 2, "disagree": 1}}, "PBEsol against r²SCAN": {"on_each_member's_sign": {"agree": 3, "disagree": 0}, "on_each_pair's_order": {"agree": 2, "disagree": 1}, "mean_difference": 0.167, "mean_absolute_difference_as_percent_of_the_mean_size": 7.1, "mean_absolute_difference_in_changes_between_members_as_percent_of_their_mean_size": 27.8}, "LAK against r²SCAN": {"on_each_member's_sign": {"agree": 3, "disagree": 0}, "on_each_pair's_order": {"agree": 3, "disagree": 0}, "mean_difference": -0.0333, "mean_absolute_difference_as_percent_of_the_mean_size": 1.4, "mean_absolute_difference_in_changes_between_members_as_percent_of_their_mean_size": 5.6}, "HSE06 against r²SCAN": {"on_each_member's_sign": {"agree": 3, "disagree": 0}, "on_each_pair's_order": {"agree": 2, "disagree": 0, "too_close_to_tell": 1}, "mean_difference": 0.0333, "mean_absolute_difference_as_percent_of_the_mean_size": 4.3, "mean_absolute_difference_in_changes_between_members_as_percent_of_their_mean_size": 11.1}, "r²SCAN with spin–orbit coupling against r²SCAN": {"on_each_member's_sign": {"agree": 3, "disagree": 0}, "on_each_pair's_order": {"agree": 2, "disagree": 1}, "mean_difference": 0.0, "mean_absolute_difference_as_percent_of_the_mean_size": 5.7, "mean_absolute_difference_in_changes_between_members_as_percent_of_their_mean_size": 16.7}}}, {"quantity": "the mean weak-field Hall coefficient at 295 K, for the phonons' own scattering, in 1e-10 m³/C", "methods_and_checks": ["Plane-wave PAW DFT, on perfect crystals at zero pressure, some of which may really be disordered, or stable only at another pressure or temperature. The main method is r²SCAN. The linearised Boltzmann equation was solved at 295 K, at each functional's own 0 K lattice and without spin–orbit coupling, with harmonic phonons and their couplings from density-functional perturbation theory. It leaves out thermal expansion, anharmonicity, defects and all other scattering. The mean is a third of the Hall tensor's trace, and is negative for electrons. Our Hall coefficients missed their lab check, which was fixed beforehand for equal paths. In 15 nonmagnetic compounds at room temperature, two of them silicides and none an aluminide, the main method's differed from the measured ones by a median 59%, with one sign wrong, and 5 of 14 elements' signs were wrong too. For equal times the compounds' differed by 57%, with no sign wrong. With the phonons' own scattering they differed by 39%, with no sign wrong, in the 14 that gave a value. Most of the measurements are of films or were read off figures, and three doubtful ones were left out. Other studies of three of our worst misses, which we looked for only afterwards, differ from those used by up to tenfold and lie nearer to ours, so these figures may overstate our errors up to twofold."], "members": [{"member": "Ni3Sn (P6_3/mmc)", "note": "In HSE06 the program warned of a possible lower state, with a gap or unpaired spins, though true metals can get that warning too. None was searched for. In r²SCAN its ρλ differs 2.6-fold between directions, so a polycrystal's Hall coefficient can lie far from this mean.", "r²SCAN": 0.163}, {"member": "Cu3Sn (P6_3/mmc)", "note": "In HSE06 the program warned of a possible lower state, with a gap or unpaired spins, though true metals can get that warning too. None was searched for.", "r²SCAN": 0.902}]}]}